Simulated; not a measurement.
{"formula": "K3NpSi2O8", "space_group": "C2/m", "property": "effective masses", "method": {"name": "r²SCAN without spin–orbit coupling or phonons, as the bare bands' conductivity masses, averaged over each edge's carriers at 300 K", "program": "The DFT code and BoltzTraP2 26.3.1"}, "notes": ["A carrier's mass is the harmonic mean over directions.", "The distance to the next band is the least at one k-point, among the states within 0.1 eV of the edge.", "A density-of-states mass is that of one band with both spins which would hold as many carriers.", "The moments are held in their order, which a real crystal may have lost at 300 K. Another order, even of nearly the same energy, can halve or double a heavy mass.", "Values are capped at 50 mₑ. A heavier mass is only rough, and the interpolation's noise can make it far too light.", "In reality an actinide's 5f bands are much changed by spin–orbit coupling and by correlation, which are left out, so the figures for any edge that is made of them are only a rough guide.", "Coordinates of k are in the reciprocal axes of the conventional cell.", "The remaining notes are on the crystal's structure and ground state.", "A partly filled 5f shell has several states in r²SCAN, and a calculation can end in one that is up to 0.1 eV per atom above the lowest, with another gap and another ranking of the magnetic orders. An order of the 5f electrons can distort a crystal far more here than it really does: in our tests it strained a cubic one by 3.5%.", "The ground state's moments on neptunium are the spins alone, without the orbital moments that spin–orbit coupling brings. The real moments on neptunium, and their order, may be quite different, or they may vanish.", "r²SCAN puts the filled 5f levels of neptunium too high and the empty ones too low, so the real gap may be much wider than r²SCAN's, as it was by 1.5 to 2 eV in our tests of three dioxides.", "With spin–orbit coupling a gap in r²SCAN is usually too narrow, so it needn't be nearer the real one than the gap without.", "r²SCAN can choose the wrong magnetic order, or give one to a crystal that really has none."], "caution": "Some of these results are doubtful; see the notes after them.", "values": {"electron_mass_mₑ": 22, "electron_masses_by_direction_mₑ": {"along b": 8.7, "along a": "over 50", "along c": "over 50"}, "electron_density_of_states_mass_mₑ": 12, "effective_density_of_conduction_states_at_300_K_per_cm3": 9.9e+20, "conduction_bottom_at": "zone-boundary point k = (1, 0, −0.5)", "distance_to_the_next_conduction_band_of_its_spin_eV": 0.01, "distance_to_the_conduction_bottom_of_the_other_spin_eV": 0.57, "hole_mass_mₑ": 14, "hole_masses_by_direction_mₑ": {"along b": 6.4, "along a": 17, "along c": "over 50"}, "hole_density_of_states_mass_mₑ": 7.2, "effective_density_of_valence_states_at_300_K_per_cm3": 4.9e+20, "valence_top_at": "zone-boundary point k = (1, 0, 0)", "distance_to_the_next_valence_band_of_its_spin_eV": 0.3, "distance_to_the_valence_top_of_the_other_spin_eV": 0.7}, "structure": {"cell": {"a": 9.284, "b": 5.664, "c": 8.102, "beta": 90.55}, "sites": [["K", "2a", 0, 0, 0], ["K", "4i", 0.3084, 0, 0.2052], ["Np", "2c", 0, 0, 0.5], ["Si", "4i", 0.3437, 0, 0.7124], ["O", "4i", 0.2177, 0, 0.5647], ["O", "4i", 0.2712, 0, 0.8879], ["O", "8j", 0.0533, 0.2657, 0.3148]], "relaxed_in": "r²SCAN", "starting_structure": "a calculated one from the Alexandria database"}, "ground_state": {"method": "r²SCAN", "program": "dft", "energy_above_hull_meV_per_atom": 44, "magnetic_order": "ferromagnetic", "kind_of_order_is_decided_in_this_method": false}, "notes_on_the_results": {"notes": ["Electrons, whose edge lies at the zone-boundary point k = (1, 0, −0.5): 8.74 mₑ along b, 61 along a and 330 along c, with a harmonic mean of 22.4. Their density-of-states mass, that of one band with both spins which would hold as many carriers as all their valleys do, is 11.6 mₑ. At the edge's own wavevector, the next band of its spin lies 0.07 eV higher. Among the states within 0.1 eV of the edge, that vertical distance falls to about 0.01 eV. The other spin's edge lies about 0.57 eV higher.", "The valence band comes within 0.02 eV of its top at the zone-boundary point k = (1, 0, −0.5) too.", "Holes, whose edge lies at the zone-boundary point k = (1, 0, 0): 6.36 mₑ along b, 17.2 along a and 530 along c, with a harmonic mean of 13.8. Their band comes within 0.02 eV of that edge at the zone-boundary point k = (1, 0, −0.5), where the gap counts as direct. Their density-of-states mass, that of one band with both spins which would hold as many carriers as all their valleys do, is 7.24 mₑ. At the edge's own wavevector, the next band of its spin lies 0.43 eV lower. Among the states within 0.1 eV of the edge, that vertical distance falls to about 0.30 eV. The other spin's edge lies about 0.70 eV lower.", "HSE06 puts the valence top at Γ, so the holes' masses may differ from these.", "The gap of these bands, 1.22 eV, is well under HSE06's, 3.15, so their edges may be other states than the real ones, or have other shapes.", "A check of the slopes at some points suggests that the interpolation makes the electrons about 8% too heavy.", "The remaining notes are on the crystal's structure and ground state.", "The crystal's relaxation moved far from the starting structure.", "The crystal's relaxation began in space group P-3m1 with 14 atoms in the primitive cell, and didn't keep that symmetry.", "The magnetic order is undecided, since the lowest states are too close to rank with confidence."], "on_the_method": {"known_error": "We have no test on magnets or on bands as narrow as its electrons' and holes', whose masses depend strongly on the functional, and whose real carriers often hop as small polarons."}}, "run_times": {"this_property": ["r²SCAN single point with band energies, 4 runs (14 atoms, 180 k-points, spin-polarised): from 29 s (bands at 82 k-points) to 65 s (bands at 244 k-points) on 16 vCPUs (Intel Xeon), summing to 3.2 min.", "BoltzTraP2, band interpolation and Boltzmann transport (14 atoms, 6 bands, 298 irreducible k-points): 4 s on 4 vCPUs (Intel Xeon).", "Together these used 52 vCPU-minutes."]}}